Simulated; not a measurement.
{"formula": "CsSrSbSe4", "space_group": "P2_1/m", "property": "electric field gradients and quadrupole couplings", "method": {"name": "r²SCAN+rVV10", "program": "dft", "known_error": "In our tests on 74 crystals, 83 quadrupole couplings of various elements lay typically 10% from the measured ones, and within 25% four times in five, though small ones can be far off."}, "notes": ["The gradients are for atoms at rest. Vzz is the tensor's principal value of largest size. A coupling is the size of eQVzz/h, for the isotope's tabulated quadrupole moment Q (Stone, IAEA, INDC(NDS)-0833, 2021). A site's number counts its element's sites in the structure's order.", "Spin–orbit coupling is left out, which can move the gradients at and beside Sb. In our tests it moved some heavy elements' by next to nothing, and Bi's in Bi₂Se₃ by over half.", "The remaining notes are on the crystal's structure and ground state.", "The gap in r²SCAN+rVV10 is typically 20 to 30% too narrow, by our tests."], "caution": "Some of these results are doubtful; see the notes after them.", "values": {"sites": {"Cs": {"Vzz_1e21_V_per_m2": 4.86, "asymmetry": 0.48, "isotope": "133Cs", "quadrupole_coupling_size_MHz": 0.403, "highest_NQR_line_MHz": 0.084}, "Sr": {"Vzz_1e21_V_per_m2": 3.19, "asymmetry": 0.92, "isotope": "87Sr", "quadrupole_coupling_size_MHz": 23.5, "highest_NQR_line_MHz": 3.63}, "Sb": {"Vzz_1e21_V_per_m2": 1.3, "asymmetry": 0.88, "Vzz_axis": "towards a neighbouring Se", "isotope": "121Sb", "quadrupole_coupling_size_MHz": 17.0, "highest_NQR_line_MHz": 4.59}, "Se1": {"Vzz_1e21_V_per_m2": 45.9, "asymmetry": 0.07}, "Se2": {"Vzz_1e21_V_per_m2": 43.1, "asymmetry": 0.0}, "Se3": {"Vzz_1e21_V_per_m2": 44.5, "asymmetry": 0.02}}}, "structure": {"cell": {"a": 7.22, "b": 7.299, "c": 9.674, "beta": 108.09}, "sites": [["Cs", "2e", 0.2422, 0.25, 0.4376], ["Sr", "2e", 0.2623, 0.25, 0.9457], ["Sb", "2e", 0.7079, 0.25, 0.8208], ["Se", "2e", 0.9062, 0.25, 0.6539], ["Se", "2e", 0.9154, 0.25, 0.0782], ["Se", "4f", 0.483, 0.5154, 0.7812]], "relaxed_in": "r²SCAN+rVV10", "starting_structure": "a calculated one from the Alexandria database"}, "ground_state": {"method": "r²SCAN+rVV10", "program": "dft", "energy_above_hull_meV_per_atom": 21, "magnetic_order": "none"}, "notes_on_the_results": {"notes": ["By Löwdin's projections, Sb's p orbital along the axis of Vzz holds 0.87 electrons, and the two across it 0.88 each on average. These counts move charge from anions to cations, so they compare only between sites with like neighbours, and to about 0.03 electron. In our tests an imbalance of under 0.2 electron followed the gradient poorly.", "Where the asymmetry is near 1, Vzz's sign and axis say little."]}, "run_times": {"this_property": ["r²SCAN+rVV10 single point with electric field gradients (14 atoms, 80 k-points): 18 s on 16 vCPUs (Intel Xeon).", "r²SCAN+rVV10 single point (14 atoms, 80 k-points): 25 s on 16 vCPUs (Intel Xeon).", "Together these used 11 vCPU-minutes."]}}